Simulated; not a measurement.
{"formula": "Hf2FeSb", "space_group": "P2_1/m", "property": "orbital make-up of the electronic states", "method": {"name": "r²SCAN, with Löwdin's projections of the states", "program": "our DFT code", "known_error": "In our tests on 61 crystals, our DFT code and VASP agreed within 0.05 eV on a centre and 1 point on a share nine times in ten, but another choice of orbitals often changes a share by 10 to 60% of itself, and typically moves a centre by 0.1 eV, or by 0.3 for an early metal's d and 0.7 for a metal's p."}, "notes": ["Our DFT code projects the states on free atoms' orbitals, made orthogonal by Löwdin's method, and our own script averages over energy, so counts and shares are approximate.", "A shell's centre is the mean energy of the middle 80% of its filled states, over all its element's atoms, and its marks are the means around their 10% and 90% points. Its count includes its share of the bonds, so a formally empty shell has one too.", "Energies are from the Fermi level, and states are counted down to −12 eV, or −17 for Hf 5d, Sb 5s and Sb 5p. A shell may have gaps between its marks, so its centre is a mean and needn't be a level. Weight in a distant band can pull a mark far out, and the centre too.", "Densities of states are of both spins, and are converged to about 5%, except beside narrow peaks and in dips. Those at the Fermi level are averaged over about 0.1 eV, so beside a steep edge they take in its tail.", "The rest of the states lies in shells that aren't named, such as most elements' outer s, or in no orbital, as between the atoms. Most metals' empty p shells aren't projected on, so their neighbours' counts and shares take in part of that weight.", "These states are calculated without spin–orbit coupling, which would split Hf 5d and Sb 5p.", "The remaining notes are on the crystal's structure and ground state.", "r²SCAN puts the magnetic metals Cr, Fe and Co too low in energy beside many of their compounds, so one that has been made can seem unstable, most of all where that element is among its competing phases.", "r²SCAN can give a metal moments that are too large, or that the real one lacks, and can choose the wrong order."], "values": {"filled_shells": {"Hf 5d": {"electrons_per_atom": 3.1, "centre_eV": -2.07, "lower_mark_eV": -5.5, "upper_mark_eV": -0.4}, "Fe 3d": {"electrons_per_atom": 6.8, "centre_eV": -2.09, "lower_mark_eV": -3.5, "upper_mark_eV": -0.8}, "Sb 5s": {"electrons_per_atom": 1.5, "centre_eV": -10.48, "lower_mark_eV": -11.3, "upper_mark_eV": -6.5}, "Sb 5p": {"electrons_per_atom": 3.7, "centre_eV": -3.86, "lower_mark_eV": -5.8, "upper_mark_eV": -1.3}}, "states_at_the_fermi_level_per_eV_per_atom": 0.51, "mean_states_per_eV_per_atom_in_ranges_from_the_fermi_level": {"−1.5 to 0 eV": 0.93, "−0.3 to 0 eV": 0.62, "0 to 0.3 eV": 0.53, "0 to 1.5 eV": 0.6}, "shares_at_the_fermi_level_percent": {"Hf 5d": 58, "Fe 3d": 24, "Sb 5p": 6, "Sb 5s": 1, "the rest": 11}, "states_at_the_fermi_level_per_eV_per_atom_of_its_element": {"Hf 5d": 0.6, "Fe 3d": 0.5, "Sb 5s": 0.015, "Sb 5p": 0.13}}, "structure": {"cell": {"a": 5.682, "b": 3.732, "c": 7.782, "beta": 107.33}, "sites": [["Hf", "2e", 0.1685, 0.25, 0.4053], ["Hf", "2e", 0.7615, 0.25, 0.9456], ["Fe", "2e", 0.1136, 0.25, 0.7879], ["Sb", "2e", 0.6108, 0.25, 0.2877]], "relaxed_in": "r²SCAN", "starting_structure": "a calculated one from the Alexandria database"}, "ground_state": {"method": "r²SCAN", "program": "our DFT code", "energy_above_hull_meV_per_atom": 107, "magnetic_order": "antiferromagnetic"}, "notes_on_the_results": {"notes": ["Within 1.5 eV of the Fermi level the density of states, per eV and atom and averaged over about 0.1 eV, is highest (1.27) at the lower end of that range. Within 1.5 eV of the Fermi level it is lowest (0.43) at +0.50 eV."]}, "run_times": {"this_property": ["Our DFT code, r²SCAN single point with density of states (16 atoms, 180 k-points, 1,080-point k-mesh for the density of states, spin-polarised): 17 min on 16 vCPUs (AMD EPYC)."]}}